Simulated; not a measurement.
{"material": "amorphous SiO₂/largely crystalline HfO₂ with an oxide layer of 50% Ba and 50% Pa", "family": "dipole layers between amorphous silica and largely crystalline hafnia", "design": {"dopant": "Ba", "codopant": "Pa", "share": 50}, "added_cations_1e14_per_cm2": {"Ba": 3.63, "Pa": 3.63}, "method": "Learned potentials made this structure. NEP89 quenched the two films, and PET-MAD relaxed them, and then, with every mass set to 25 u, melted the middle of the stack at 5000 K, held it at 3200 K for 4.5 ps, cooled it to 1400 K in 9 ps and then to 100 K, and relaxed it. r²SCAN at 500 eV (PAW, Γ point, dipole correction) then relaxed it for up to 12 steps, towards 0.12 eV/Å. Atoms tagged 0 stayed where the potentials put them, and those tagged 2 moved as one body. The undoped stacks' and crystalline oxides' values were calculated beforehand in the DFT code, with the same PAW files. A threshold shift is the vacuum step of a blank, which is the same stack with a layer of HfO₂, less this stack's.", "check_against_measurements": "This method missed its check: for six elements, differences between mean shifts were 0.32 V off, where 0.25 was allowed and predicting no change gives 0.44. That supports a large change's direction, and not its size. The other quantities are unchecked. No measured shift was compared for Ba. No measured shift was compared for Pa.", "limits": "There is no silicon channel, gate metal or fixed charge, and the layer was put at the interface by hand. The potentials have no explicit long-range electrostatics. PET-MAD's energies favour large dipoles more than r²SCAN's do, so it probably exaggerates differences between layers. The slab's free faces can set its gap. The melt's height is fixed by an assumed volume for each oxide, which the added thickness mostly repeats.", "note": "This is one small glass. Its step scatters from glass to glass by 0.6 to 1.2 V, depending on the layer, so only the mean of many is a prediction. A state's shares are as the DFT code divides it among the atoms, and another division would give other shares.", "zero_of_the_shifts": "The blank only adds HfO₂ to HfO₂, which should shift nothing, yet its vacuum step lies 0.26 ± 0.05 V from that of the stack with no layer, for an unknown cause. So the zero of these shifts is unsure by about that much, and those from the blank were mostly more negative than the measured ones.", "threshold_shift_of_all_cells_V": {"mean": -0.665, "standard_error": 0.073, "cells": 128, "mean_from_the_stack_with_no_layer": -0.401}, "r2SCAN": {"vacuum_step_hafnia_less_silica_eV": 0.42, "slab_gap_eV": 2.744, "highest_filled_state_shares": {"O": 0.95, "Si": 0.0, "Hf": 0.05, "Ba": 0.0, "Pa": 0.0}, "lowest_empty_state_shares": {"O": 0.14, "Si": 0.0, "Hf": 0.03, "Ba": 0.01, "Pa": 0.83}, "threshold_shift_V": -1.772, "largest_force_left_eV_per_angstrom": 0.713, "dopants": {"Ba": {"effective_coordination_number": 5.67, "oxygen_bond_angstrom": 2.734, "share_of_its_oxygens_on_Si": 0.25, "share_of_its_oxygens_on_Hf": 0.5}, "Pa": {"effective_coordination_number": 4.95, "oxygen_bond_angstrom": 2.157, "share_of_its_oxygens_on_Si": 0.06, "share_of_its_oxygens_on_Hf": 0.61}}, "Si_O_Si_bridges": 46, "oxygens_on_one_Si": 4, "O_O_bonds": 0}, "structure_from_the_learned_potentials": {"cell_angstrom": [10.5, 10.5, 30.0], "elements": "O O O O Si O O Si O Si O Si O O O O O Si Si O O Si Si Si O Si O O O Si O O O Si Si O O O Si O Si O O Si O Si O O Si O O O O O Si O O O O O O Si O Si Si O O O Si O O Si O O Hf O O O O O Hf O Hf Hf O O O Hf Hf O Hf Hf O O Hf Hf O O O O O O O O O Hf O O Hf Hf O O O O O O O Hf O O O Hf Hf Hf O Hf Hf O O O Hf O O O Hf O O O Hf O Hf O Hf O O Ba O O O O O O Pa Pa Pa Ba O O O O O Pa Ba O Ba O", "tags": "1110101011001110101010100111111101010000011100000000000110011100111100011122121222121121222221111111221212212122121121211121112222122112211121221111111111111111111111", "positions_angstrom": [[2.81, 5.65, 11.626], [7.596, 8.032, 9.969], [9.769, 2.28, 12.183], [5.884, 2.443, 5.665], [0.573, 1.489, 11.646], [0.564, 1.267, 5.58], [7.14, 2.287, 12.459], [8.22, 1.629, 8.465], [9.043, 6.02, 9.326], [3.995, 5.182, 10.541], [4.979, 0.571, 7.431], [3.121, 4.092, 7.848], [6.756, 8.185, 12.697], [0.459, 9.108, 9.867], [1.095, 7.718, 12.0], [8.508, 2.124, 5.426], [9.146, 8.861, 11.861], [9.2, 8.319, 6.042], [1.55, 8.176, 9.133], [8.0, 7.351, 5.436], [5.557, 1.111, 9.933], [5.835, 0.018, 8.684], [7.852, 7.915, 11.604], [1.862, 1.843, 8.942], [3.276, 1.653, 5.796], [4.418, 7.799, 9.216], [8.4, 1.718, 10.043], [3.223, 4.945, 9.178], [0.155, 5.231, 11.427], [1.356, 6.298, 11.189], [8.348, 4.048, 10.912], [1.283, 6.651, 9.623], [7.012, 6.582, 7.713], [9.112, 5.415, 10.812], [3.934, 6.487, 6.335], [3.04, 8.504, 9.722], [9.583, 1.3, 7.662], [5.411, 6.386, 5.641], [4.66, 1.943, 6.615], [0.157, 7.94, 5.393], [6.974, 6.236, 6.112], [0.534, 10.432, 12.094], [3.17, 1.969, 9.878], [8.296, 2.516, 11.449], [1.915, 0.639, 7.851], [9.534, 1.0, 6.058], [1.792, 3.168, 7.98], [2.84, 7.321, 5.476], [8.152, 7.243, 8.674], [7.395, 0.229, 8.277], [2.162, 9.77, 5.59], [4.149, 7.168, 7.777], [7.429, 4.682, 5.794], [3.195, 5.057, 6.56], [1.643, 8.293, 5.973], [4.333, 1.634, 12.271], [4.834, 6.598, 10.303], [9.048, 9.944, 5.791], [7.467, 2.858, 7.707], [3.106, 1.85, 14.634], [4.779, 3.798, 10.916], [3.025, 1.13, 13.187], [4.41, 3.12, 7.704], [1.981, 0.748, 6.205], [4.536, 2.105, 10.735], [0.682, 1.682, 10.033], [5.452, 9.02, 9.087], [1.829, 2.044, 12.464], [7.337, 3.072, 6.099], [9.196, 7.953, 7.645], [1.437, 8.235, 7.57], [0.177, 9.015, 11.461], [5.764, 8.898, 18.872], [7.211, 6.668, 17.232], [2.264, 0.651, 24.179], [0.512, 7.05, 24.603], [7.662, 0.56, 20.004], [2.268, 9.898, 22.595], [7.451, 8.626, 20.965], [5.765, 9.905, 22.591], [9.263, 0.652, 24.177], [5.764, 7.378, 22.792], [9.133, 9.864, 20.495], [5.764, 0.655, 24.176], [0.369, 8.553, 20.873], [0.443, 2.834, 16.241], [5.764, 2.128, 22.786], [5.802, 4.503, 20.448], [7.515, 8.492, 23.075], [7.515, 4.61, 24.548], [5.764, 5.904, 24.18], [0.516, 3.238, 23.077], [4.016, 4.609, 24.552], [0.388, 5.261, 19.446], [7.333, 7.47, 19.123], [9.323, 4.24, 20.388], [8.99, 8.526, 18.905], [8.0, 5.565, 19.486], [2.774, 8.875, 18.619], [5.122, 1.309, 19.554], [0.514, 4.608, 24.548], [9.265, 7.373, 22.782], [9.139, 3.419, 18.517], [7.517, 7.052, 24.602], [5.846, 8.47, 15.329], [7.515, 3.242, 23.074], [2.264, 7.37, 22.789], [8.941, 9.198, 15.526], [4.013, 8.49, 23.079], [0.387, 4.419, 17.543], [7.515, 9.86, 24.55], [0.513, 9.857, 24.546], [2.925, 8.412, 15.567], [2.264, 2.121, 22.787], [0.005, 0.102, 19.128], [4.238, 8.842, 21.006], [4.012, 7.05, 24.607], [4.045, 7.579, 19.515], [9.266, 2.124, 22.787], [4.504, 7.188, 17.515], [3.043, 5.825, 19.338], [2.158, 4.209, 20.205], [4.014, 3.241, 23.077], [7.688, 4.61, 17.536], [1.693, 5.359, 16.328], [0.826, 8.828, 18.945], [2.264, 5.901, 24.18], [5.764, 4.656, 22.593], [4.014, 1.801, 24.603], [4.016, 9.859, 24.552], [2.223, 1.882, 16.433], [7.513, 1.802, 24.6], [9.262, 9.901, 22.592], [1.084, 0.158, 16.132], [5.846, 10.231, 20.471], [9.265, 4.65, 22.591], [0.514, 1.799, 24.606], [7.473, 3.462, 20.963], [5.321, 2.034, 17.724], [5.683, 6.46, 20.119], [9.264, 5.904, 24.174], [0.503, 3.246, 20.983], [0.515, 8.487, 23.074], [2.267, 4.65, 22.596], [10.124, 7.113, 14.497], [5.7, 3.327, 14.212], [5.708, 4.112, 18.469], [7.454, 5.632, 14.526], [0.506, 7.933, 17.17], [2.948, 10.061, 13.277], [8.417, 6.406, 11.861], [6.098, 0.379, 16.856], [3.728, 5.323, 16.881], [4.554, 9.355, 16.715], [0.737, 8.736, 15.34], [8.876, 0.929, 17.203], [9.315, 5.16, 16.511], [2.037, 3.323, 18.391], [4.013, 3.142, 16.592], [6.992, 2.964, 16.608], [4.02, 3.637, 20.884], [7.898, 7.444, 15.094], [4.258, 7.848, 13.292], [3.595, 0.72, 17.368], [10.113, 4.463, 14.187], [4.399, 5.531, 15.032]]}, "structure_after_r2SCAN": {"cell_angstrom": [10.5, 10.5, 30.0], "elements": "O O O O Si O O Si O Si O Si O O O O O Si Si O O Si Si Si O Si O O O Si O O O Si Si O O O Si O Si O O Si O Si O O Si O O O O O Si O O O O O O Si O Si Si O O O Si O O Si O O Hf O O O O O Hf O Hf Hf O O O Hf Hf O Hf Hf O O Hf Hf O O O O O O O O O Hf O O Hf Hf O O O O O O O Hf O O O Hf Hf Hf O Hf Hf O O O Hf O O O Hf O O O Hf O Hf O Hf O O Ba O O O O O O Pa Pa Pa Ba O O O O O Pa Ba O Ba O", "tags": "1110101011001110101010100111111101010000011100000000000110011100111100011122121222121121222221111111221212212122121121211121112222122112211121221111111111111111111111", "positions_angstrom": [[2.868, 5.615, 11.636], [7.609, 8.048, 9.965], [9.71, 2.233, 12.216], [5.884, 2.443, 5.665], [0.547, 1.526, 11.671], [0.564, 1.267, 5.58], [7.084, 2.691, 12.338], [8.22, 1.629, 8.465], [9.14, 6.115, 9.32], [4.032, 5.169, 10.534], [4.979, 0.571, 7.431], [3.121, 4.092, 7.848], [6.884, 8.372, 12.687], [0.542, 9.148, 9.876], [1.39, 7.828, 11.986], [8.508, 2.124, 5.426], [9.346, 8.524, 11.855], [9.2, 8.319, 6.042], [1.609, 8.205, 9.129], [8.0, 7.351, 5.436], [5.565, 1.091, 9.926], [5.835, 0.018, 8.684], [7.879, 7.848, 11.591], [1.862, 1.843, 8.942], [3.276, 1.653, 5.796], [4.455, 7.797, 9.21], [8.343, 1.634, 10.06], [3.244, 4.938, 9.176], [0.162, 5.471, 11.534], [1.477, 6.379, 11.208], [8.697, 3.958, 10.583], [1.381, 6.677, 9.632], [7.012, 6.582, 7.713], [9.165, 5.445, 10.78], [3.934, 6.487, 6.335], [3.102, 8.562, 9.687], [9.583, 1.3, 7.662], [5.411, 6.386, 5.641], [4.66, 1.943, 6.615], [0.157, 7.94, 5.393], [6.974, 6.236, 6.112], [0.499, 10.458, 12.104], [3.186, 1.959, 9.846], [8.323, 2.587, 11.386], [1.915, 0.639, 7.851], [9.534, 1.0, 6.058], [1.792, 3.168, 7.98], [2.84, 7.321, 5.476], [8.152, 7.243, 8.674], [7.395, 0.229, 8.277], [2.162, 9.77, 5.59], [4.149, 7.168, 7.777], [7.429, 4.682, 5.794], [3.195, 5.057, 6.56], [1.643, 8.293, 5.973], [4.302, 1.484, 12.19], [4.868, 6.586, 10.274], [9.048, 9.944, 5.791], [7.467, 2.858, 7.707], [3.408, 2.37, 14.498], [4.783, 3.77, 10.901], [3.029, 1.391, 13.247], [4.41, 3.12, 7.704], [1.981, 0.748, 6.205], [4.547, 2.087, 10.716], [0.694, 1.707, 10.054], [5.498, 9.001, 9.041], [1.785, 2.166, 12.479], [7.337, 3.072, 6.099], [9.196, 7.953, 7.645], [1.437, 8.235, 7.57], [0.311, 9.005, 11.479], [6.29, 9.598, 19.006], [7.755, 7.404, 17.386], [2.787, 1.425, 24.336], [1.034, 7.823, 24.76], [8.23, 1.226, 20.051], [2.79, 10.671, 22.752], [7.964, 9.369, 21.108], [6.288, 10.679, 22.748], [9.786, 1.426, 24.334], [6.287, 8.152, 22.949], [9.683, 10.531, 20.654], [6.287, 1.428, 24.333], [0.924, 9.304, 21.028], [1.014, 3.563, 16.437], [6.287, 2.902, 22.943], [6.326, 5.226, 20.596], [8.038, 9.265, 23.232], [8.038, 5.383, 24.705], [6.286, 6.678, 24.337], [1.038, 4.011, 23.234], [4.538, 5.382, 24.709], [0.802, 6.024, 19.628], [7.847, 8.154, 19.298], [9.811, 4.94, 20.555], [9.572, 9.094, 19.128], [8.404, 6.208, 19.622], [3.317, 9.591, 18.754], [5.646, 2.013, 19.657], [1.037, 5.381, 24.706], [9.788, 8.147, 22.94], [9.626, 4.119, 18.664], [8.04, 7.825, 24.759], [6.281, 9.108, 15.458], [8.038, 4.015, 23.232], [2.787, 8.144, 22.946], [9.357, 9.844, 15.605], [4.536, 9.263, 23.236], [0.895, 5.123, 17.772], [8.037, 10.633, 24.707], [1.036, 10.63, 24.703], [3.448, 9.165, 15.818], [2.787, 2.894, 22.945], [0.524, 0.743, 19.206], [4.779, 9.64, 21.158], [4.535, 7.824, 24.764], [4.559, 8.313, 19.75], [9.788, 2.897, 22.945], [4.976, 7.771, 17.748], [3.403, 6.726, 19.73], [2.675, 5.049, 20.494], [4.536, 4.014, 23.234], [8.171, 5.308, 17.661], [2.184, 6.156, 16.601], [1.348, 9.484, 19.073], [2.786, 6.674, 24.338], [6.286, 5.43, 22.75], [4.536, 2.574, 24.76], [4.538, 10.632, 24.709], [2.698, 2.467, 16.362], [8.036, 2.576, 24.758], [9.784, 10.674, 22.749], [1.44, 0.892, 16.086], [6.398, 10.964, 20.616], [9.788, 5.424, 22.748], [1.037, 2.572, 24.764], [7.969, 4.164, 21.119], [5.734, 2.697, 17.812], [6.19, 7.183, 20.31], [9.787, 6.677, 24.332], [1.014, 3.993, 21.129], [1.038, 9.26, 23.231], [2.789, 5.423, 22.753], [10.553, 7.803, 14.585], [6.062, 3.986, 14.335], [6.071, 4.842, 18.567], [7.978, 6.229, 14.778], [0.996, 8.776, 17.206], [2.678, 10.375, 13.646], [8.133, 6.218, 11.775], [6.545, 1.062, 16.999], [4.166, 5.882, 17.188], [5.049, 9.941, 16.966], [1.24, 9.455, 15.338], [9.302, 1.56, 17.368], [9.831, 5.849, 16.705], [2.728, 4.347, 18.575], [4.446, 3.758, 16.535], [7.434, 3.661, 16.744], [4.539, 4.394, 21.046], [8.336, 8.116, 15.26], [4.558, 8.228, 13.633], [4.03, 1.401, 17.407], [10.516, 5.17, 14.412], [4.801, 6.149, 15.291]]}, "run_times": ["melt and quench of 2 cells with the learned potential PET-MAD, 64 runs (166 atoms): 2,533 to 7,048 s each on 4 vCPUs (AMD EPYC, Intel Xeon).", "r²SCAN relaxation, 128 runs (166 atoms): 292 to 1,799 s each on 16 vCPUs (AMD EPYC, Intel Xeon).", "HSE06 single point, 4 runs (166 atoms): 450 to 884 s each on 16 vCPUs (AMD EPYC, Intel Xeon)."]}